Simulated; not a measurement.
{"formula": "Rb4Np3PuS8", "space_group": "R-3m", "property": "electric field gradients and quadrupole couplings", "method": {"name": "r²SCAN+rVV10", "program": "dft", "known_error": "In our tests on 74 crystals, none a known magnet or with a U, 83 quadrupole couplings lay typically 10% from the measured ones, but small ones can be far off, and in four salts with nearly degenerate d orbitals Fe's Mössbauer splittings were mostly 1.6 to 3 times too large."}, "notes": ["The gradients are for atoms at rest. Vzz is the tensor's principal value of largest size. A coupling is the size of eQVzz/h, for the isotope's tabulated quadrupole moment Q (Stone, IAEA, INDC(NDS)-0833, 2021). A site's number counts its element's sites in the structure's order.", "Spin–orbit coupling is left out, which can move the gradients at and beside Np and Pu. In our tests it moved some heavy elements' by next to nothing, and Bi's in Bi₂Se₃ by over half.", "The remaining notes are on the crystal's structure and ground state.", "A partly filled 5f shell has several states in r²SCAN, and a calculation can end in one that is up to 0.1 eV per atom above the lowest, with another gap and another ranking of the magnetic orders.", "The ground state's moments on neptunium and plutonium are the spins alone, without the orbital moments that spin–orbit coupling brings. The real moments on neptunium and plutonium, and their order, may be quite different, or they may vanish.", "r²SCAN puts the filled 5f levels of neptunium and plutonium too high and the empty ones too low, so the real gap may be much wider than r²SCAN's.", "With spin–orbit coupling a gap in r²SCAN+rVV10 is usually too narrow, so it needn't be nearer the real one than the gap without.", "r²SCAN+rVV10 can choose the wrong magnetic order, or give one to a crystal that really has none."], "caution": "Some of these results are doubtful; see the notes after them.", "values": {"sites": {"Rb1": {"Vzz_1e21_V_per_m2": -5.69, "asymmetry": 0.02, "Vzz_axis": "along c", "isotope": "87Rb", "quadrupole_coupling_size_MHz": 18.4, "highest_NQR_line_MHz": 9.19}, "Rb2": {"Vzz_1e21_V_per_m2": -5.74, "asymmetry": 0.02, "Vzz_axis": "along c", "isotope": "87Rb", "quadrupole_coupling_size_MHz": 18.5, "highest_NQR_line_MHz": 9.26}, "Np": {"Vzz_1e21_V_per_m2": null}, "Pu": {"Vzz_1e21_V_per_m2": null}, "S1": {"Vzz_1e21_V_per_m2": 0.63, "asymmetry": 0.35, "isotope": "33S", "quadrupole_coupling_size_MHz": 1.06, "highest_NQR_line_MHz": 0.542}, "S2": {"Vzz_1e21_V_per_m2": -0.56, "asymmetry": 0.99, "isotope": "33S", "quadrupole_coupling_size_MHz": 0.944, "highest_NQR_line_MHz": 0.544}}}, "structure": {"cell": {"a": 8.343, "c": 22.773}, "sites": [["Rb", "3a", 0, 0, 0], ["Rb", "9e", 0.5, 0, 0], ["Np", "9d", 0.5, 0, 0.5], ["Pu", "3b", 0, 0, 0.5], ["S", "6c", 0, 0, 0.2326], ["S", "18h", 0.1665, 0.8335, 0.1012]], "relaxed_in": "r²SCAN+rVV10", "starting_structure": "a calculated one from the Alexandria database"}, "ground_state": {"method": "r²SCAN+rVV10", "program": "dft", "energy_above_hull_meV_per_atom": 0, "magnetic_order": "ferrimagnetic"}, "notes_on_the_results": {"notes": ["In 10²¹ V/m², Vzz comes out as +17.6 (asymmetry 0.06) at Np and +12.7 (asymmetry 0.60) at Pu. That isn't given as a value, since the f shell may be partly filled, and this calculation can't be relied on for which of its orbitals are filled.", "The gradients are those of the magnetic state, whose order, uneven filling of the orbitals or slight distortion can give a site a gradient or an asymmetry that the structure's symmetry forbids. Where it makes a site's atoms differ, the largest is given. Vzz runs from +16.7 to +17.6 at Np and from −0.56 to +0.42 at S2. An NQR line leaves out the hyperfine field of that order, which would split it.", "Where the asymmetry is near 1, Vzz's sign and axis say little."]}, "run_times": {"this_property": ["r²SCAN+rVV10 single point with electric field gradients (16 atoms, 108 k-points, spin-polarised): 8.2 min on 16 vCPUs (AMD EPYC)."]}}